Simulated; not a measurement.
{"formula": "Sc5ZrNi6", "space_group": "Cmmm", "property": "relaxed structure and formation energy", "method": {"name": "r²SCAN", "program": "dft", "known_error": "On alloys and other crystals with few anions or none in our tests, it missed measured formation enthalpies by 0.05 eV per atom and volumes by 1.5% on average. Its competing phases and elements may have used any of our builds. Put on one zero, their energies agreed within 0.13 meV per atom in nine of ten, but about one magnetic run in fifty ended in another state."}, "notes": ["A learned potential took the relaxation's first steps, and DFT finished it. No distortion of lower symmetry was looked for, except any that an order of spins or orbitals brings, so the crystal may be unstable against one.", "The hull is built from a list of measured and predicted phases of these elements, in the same method. Most of those were relaxed by a learned potential and then loosely by DFT, which in a few left the potential's cell as it was.", "In our tests the cohesive energies of 22 transition metals missed by 0.4 eV per atom on average, and a compound carries its elements' errors in proportion.", "The states at the Fermi level are averaged over about 0.1 eV.", "A label such as Sc1 counts that element's sites, in the structure's order.", "The formation energy is relative to hcp Sc (ferromagnetic in r²SCAN, unlike the real metal; the moments lower that metal by about 40 meV per Sc atom), ω-Zr (lower in r²SCAN than its usual form) and ferromagnetic fcc Ni.", "Our list of phases has no other structure of this formula, so none was compared."], "structure": {"cell": {"a": 4.464, "b": 13.403, "c": 6.319}, "sites": [["Sc", "2a", 0, 0, 0], ["Sc", "4i", 0, 0.3331, 0], ["Sc", "4j", 0, 0.3307, 0.5], ["Zr", "2d", 0, 0, 0.5], ["Ni", "4l", 0, 0.5, 0.2608], ["Ni", "8n", 0, 0.163, 0.2502]], "relaxed_in": "r²SCAN", "before_relaxation": {"source": "a calculated one from the Alexandria database", "space_group": "Cmmm", "cell": {"a": 4.519, "b": 13.535, "c": 6.313}, "sites": [["Sc", "2a", 0, 0, 0], ["Sc", "4i", 0, 0.3332, 0], ["Sc", "4j", 0, 0.3311, 0.5], ["Zr", "2d", 0, 0, 0.5], ["Ni", "4l", 0, 0.5, 0.2591], ["Ni", "8n", 0, 0.1636, 0.2501]]}}, "values": {"formation_energy_eV_per_atom": -0.448, "energy_above_hull_meV_per_atom": 16, "cohesive_energy_eV_per_atom": 4.93, "band_gap_eV": 0.0, "states_at_fermi_level_per_eV_per_atom": 0.68, "unenhanced_sommerfeld_coefficient_mJ_per_K2_per_mol_of_atoms": 1.61, "density_g_per_cm3": 5.87, "volume_Å3_per_atom": 15.75, "magnetic_order": "none", "dimensions_of_bonding": 3, "is_polar": false, "nearest_neighbours_Å": {"Zr–Ni": 2.69, "Sc–Ni": 2.7}, "neighbours": {"Sc1": "8 Ni (4 at 2.70 and 4 at 2.77 Å), 4 Sc at 3.16 Å and 2 Zr at 3.16 Å", "Sc2": "8 Ni (4 at 2.74 and 4 at 2.78 Å) and 6 Sc (2 at 3.15 and 4 at 3.16 Å)", "Sc3": "8 Ni (2 at 2.73, 4 at 2.74 and 2 at 2.75 Å), 4 Sc (2 at 3.11 and 2 at 3.16 Å) and 2 Zr at 3.18 Å", "Zr": "8 Ni (4 at 2.69 and 4 at 2.70 Å) and 6 Sc (2 at 3.16 and 4 at 3.18 Å)", "Ni1": "2 Zr at 2.70 Å, 6 Sc (2 at 2.73, 2 at 2.77 and 2 at 2.78 Å) and 5 Ni (1 at 3.02 and 4 at 3.12 Å)", "Ni2": "1 Zr at 2.69 Å, 7 Sc at 2.70 to 2.78 Å and 6 Ni (2 at 3.12, 2 at 3.16 and 2 at 3.23 Å)"}, "lowest_mixture_of_other_formulas": [{"formula": "ScNi", "space_group": "Pm-3m", "share_of_atoms": 0.833, "formation_energy_eV_per_atom": -0.466, "structure_is_from": "the Materials Project"}, {"formula": "ZrNi", "space_group": "Cmcm", "share_of_atoms": 0.167, "formation_energy_eV_per_atom": -0.456, "structure_is_from": "the Materials Project"}], "energy_above_that_mixture_meV_per_atom": 16}, "notes_on_the_results": {"notes": ["The relaxed crystal is itself among the listed phases, one from Alexandria.", "No lower state came from starting with parallel or opposed spins."]}, "run_times": {"relaxation_and_ground_state": ["The learned potential PET-OMat, first guess at the structure, which DFT may not use (12 atoms): 11 s on 4 vCPUs (AMD EPYC).", "r²SCAN single point, 9 runs (12 atoms): from 12 s (162 k-points, light settings) to 40 s (162 k-points, spin-polarised, light settings) on 4 vCPUs (AMD EPYC), summing to 3.5 min.", "r²SCAN single point, 3 runs: from 11 s (12 atoms, 480 k-points) to 27 s (24 atoms, 100 k-points, spin-polarised, light settings) on 16 vCPUs (AMD EPYC), summing to 60 s.", "r²SCAN relaxation, 2 runs (12 atoms): 11 s (192 k-points, 5 steps) and 18 s (480 k-points, 4 steps) on 16 vCPUs (AMD EPYC).", "r²SCAN single point with band energies (12 atoms, 216 k-points, bands at 214 k-points): 14 s on 16 vCPUs (AMD EPYC).", "Together these used 42 vCPU-minutes."]}}